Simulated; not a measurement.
{"formula": "TlCO3", "space_group": "R-3", "property": "electric field gradients and quadrupole couplings", "method": {"name": "r²SCAN", "program": "dft", "known_error": "In our tests on 74 crystals, 83 quadrupole couplings of various elements lay typically 10% from the measured ones, and within 25% four times in five, though small ones can be far off."}, "notes": ["The gradients are for atoms at rest. Vzz is the tensor's principal value of largest size. A coupling is the size of eQVzz/h, for the isotope's tabulated quadrupole moment Q (Stone, IAEA, INDC(NDS)-0833, 2021). A site's number counts its element's sites in the structure's order.", "Spin–orbit coupling is left out, which can move the gradients at and beside Tl. In our tests it moved some heavy elements' by next to nothing, and Bi's in Bi₂Se₃ by over half.", "We haven't compared a gradient at Tl1 and Tl2 with measurement, so the known error doesn't cover it.", "The remaining notes are on the crystal's structure and ground state.", "The gap in r²SCAN is typically 20 to 30% too narrow, by our tests."], "caution": "Some of these results are doubtful; see the notes after them.", "values": {"sites": {"Tl1": {"Vzz_1e21_V_per_m2": -12.9, "asymmetry": 0.0}, "Tl2": {"Vzz_1e21_V_per_m2": 2.14, "asymmetry": 0.0}, "C": {"Vzz_1e21_V_per_m2": 2.84, "asymmetry": 0.0}, "O": {"Vzz_1e21_V_per_m2": 11.9, "asymmetry": 0.98, "isotope": "17O", "quadrupole_coupling_size_MHz": 7.38, "highest_NQR_line_MHz": 1.96}}}, "structure": {"cell": {"a": 5.027, "c": 20.104}, "sites": [["Tl", "3a", 0, 0, 0], ["Tl", "3b", 0, 0, 0.5], ["C", "6c", 0, 0, 0.2288], ["O", "18f", 0.0092, 0.2603, 0.2303]], "relaxed_in": "r²SCAN", "starting_structure": "a guess, made by putting other elements into another crystal's structure, and relaxing or resizing it with learned potentials"}, "ground_state": {"method": "r²SCAN", "program": "dft", "energy_above_hull_meV_per_atom": 0, "magnetic_order": "none"}, "notes_on_the_results": {"notes": ["By Löwdin's projections, O's p orbital along the axis of Vzz holds 1.41 electrons, and the two across it 1.71 each on average. These counts move charge from anions to cations, so they compare only between sites with like neighbours, and to about 0.03 electron. In our tests such counts followed large changes of a gradient, but not always those of about 10%.", "Where the asymmetry is near 1, Vzz's sign and axis say little."]}, "run_times": {"this_property": ["r²SCAN single point with electric field gradients (10 atoms, 320 k-points): 14 s on 4 vCPUs (Intel Xeon).", "r²SCAN single point (10 atoms, 320 k-points): 12 s on 4 vCPUs (Intel Xeon).", "Together these used 1.7 vCPU-minutes."]}}